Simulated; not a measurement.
{"formula": "Ag4MnSb2S6", "space_group": "P2_1/c", "property": "magnetocrystalline anisotropy and orbital moments", "method": {"name": "r²SCAN with spin–orbit coupling, in the projected form, by second variation, without the spins' canting", "program": "dft", "known_error": "On insulators with first-row d³ or high-spin d⁵ ions in our tests, it missed the measured anisotropy by up to 0.35 meV per magnetic atom. On eight of those in the DFT code, second variation missed by up to 0.13 meV, which was half of that crystal's measured value, and gave the wrong sign for one with a tiny anisotropy. r²SCAN has no unique form for spins that can tilt. On 60 random magnets with small cells, in the DFT code but with older PAW data and coarser k-meshes, the spin–orbit part in its multicollinear form, which we trust less, differed from the projected form's by a median of 21%, and had the other sign for 6."}, "notes": ["These values belong to the calculated collinear order, which may well not be the real one, and another order would have others.", "The anisotropy is for 0 K, and includes the dipolar energy. We haven't tested the orbital moments against measurements.", "The remaining notes are on the crystal's structure and ground state.", "r²SCAN can choose the wrong magnetic order, or give one to a crystal that really has none."], "caution": "The crystal's structure or ground state is in some doubt; see the notes after the results.", "values": {"anisotropy_constant_MJ_per_m3": 0.0075, "anisotropy_energy_meV_per_magnetic_atom": 0.013, "easy_axis": "[401]", "hard_axis": "[0.11 0 1]", "direction_is_clear_of_the_known_error": false, "orbital_moments_μB": {"spins along [401]": {"Mn": 0.005}, "spins along b": {"Mn": 0.005}}}, "structure": {"cell": {"a": 6.667, "b": 8.03, "c": 12.294, "beta": 120.91}, "sites": [["Ag", "4e", 0.2491, 0.2009, 0.3198], ["Ag", "4e", 0.2595, 0.5336, 0.022], ["Mn", "2a", 0, 0, 0], ["Sb", "4e", 0.3436, 0.6548, 0.3116], ["S", "4e", 0.101, 0.592, 0.7236], ["S", "4e", 0.2591, 0.2374, 0.6039], ["S", "4e", 0.3463, 0.6747, 0.514]], "relaxed_in": "r²SCAN", "starting_structure": "a measured one from the Crystallography Open Database"}, "ground_state": {"method": "r²SCAN", "program": "dft", "energy_above_hull_meV_per_atom": 17, "magnetic_order": "antiferromagnetic"}, "notes_on_the_results": {"notes": ["In the calculated order, spins are parallel out to 6.67 Å, and opposed in all of the Mn–Mn pairs at 7.34 Å and in all at 7.50 Å. The real crystal's pattern can be another.", "Spin–orbit coupling is added to the collinear state by second variation. In r²SCAN the spin moments within atomic spheres are Mn ±4.37 μB. Without spin–orbit coupling, and on a rough k-mesh, the gap is about 1.5 eV.", "The easiest direction comes out as [401]. Spins along b cost 0.0132 meV per magnetic atom more, and along [0.11 0 1], the hardest, 0.0504. The barrier between the first two is K = 0.0075 MJ/m³, to within about 0.0002 from the k-points and their smearing. K is less than semilocal functionals usually miss by in an insulator, so which direction is easier isn't settled.", "In meV per magnetic atom, the energy along b less that along [401] is made of +0.0109 from spin–orbit coupling in second variation and +0.0023 from the dipolar fields between the atoms (without a sample's shape). Half the change in each element's spin–orbit energy is Ag −0.0043, Mn −0.0023, Sb +0.0245, S −0.0071. That splits what two elements cause together equally between them, and would add up to the first part if second order were exact.", "Orbital moments are means over a site's atoms, projected on orthogonalised (Löwdin) atomic orbitals, in second variation, and positive where parallel to the atom's spin.", "The dipolar part is summed over the spin density of the run without spin–orbit coupling. It leaves out each atom's field on itself, taking an atom to be all the points that lie nearest to it. With touching spheres as the atoms, it would be +0.0032 meV per magnetic atom, in place of +0.0023.", "In its projected form, r²SCAN sees the spin density only along the direction that is being tested, so a tilt of the spins away from that direction has no exchange field. Symmetry lets the spins cant when they lie along some of these directions. The projected form leaves out the energy of that canting, which can exceed the whole anisotropy, and reverse its sign. Second variation in the multicollinear form, which includes canting but can also give an ion a false anisotropy, above all one of spin ½, would make the whole energy along b less that along [401] +0.0038 meV per magnetic atom, in place of +0.0132.", "The finest k-mesh has 192 points, with a smearing of 0.05 eV. The directions are compared by their free energies at that smearing. The PAW data and the cutoff, of 528 eV, are the defaults of the DFT code.", "The remaining notes are on the crystal's structure and ground state.", "Without a U, the gap in r²SCAN of a compound with moments on an open d shell can be several times too narrow."]}, "run_times": {"this_property": ["r²SCAN single point (26 atoms, 24 k-points, spin-polarised): 63 s on 8 vCPUs (Intel Xeon).", "NumPy and SciPy, dipolar sum over the spin density: 39 s on 8 vCPUs (Intel Xeon).", "r²SCAN single point with force-theorem magnetic anisotropy, continued from the converged state, 3 runs (26 atoms, 24 k-points, spin-polarised): from 2.8 min to 11 min (192-point k-mesh for the non-self-consistent bands) on 8 vCPUs (Intel Xeon), summing to 25 min.", "Together these used 3.6 vCPU-hours."]}}